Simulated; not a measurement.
{"formula": "TaNbAu4", "space_group": "Cmmm", "property": "relaxed structure and formation energy", "method": {"name": "r²SCAN", "program": "our DFT code", "known_error": "On alloys and other crystals with few anions or none in our tests, it missed measured formation enthalpies by 0.05 eV per atom and volumes by 1.5% on average. Its competing phases and elements may have used any of our builds. Put on one zero, their energies agreed within 0.13 meV per atom in nine of ten, but about one magnetic run in fifty ended in another state."}, "notes": ["A learned potential took the relaxation's first steps, and DFT finished it. No distortion of lower symmetry was looked for, except any that an order of spins or orbitals brings, so the crystal may be unstable against one.", "The values with spin–orbit coupling rest on a further run, with no atom moved. All the others leave it out. In our tests on six compounds, our DFT code and VASP differed by 0.01 eV per atom on average in the coupling's effect on the formation energy.", "The hull is built from a list of measured and predicted phases of these elements, in the same method. Most of those were relaxed by a learned potential and then loosely by DFT, which in a few left the potential's cell as it was.", "In our tests the cohesive energies of 22 transition metals missed by 0.4 eV per atom on average, and a compound carries its elements' errors in proportion.", "The states at the Fermi level are averaged over about 0.1 eV.", "A label such as Au1 counts that element's sites, in the structure's order.", "The formation energy is relative to bcc Ta, bcc Nb and fcc Au.", "Our list of phases has no other structure of this formula, so none was compared."], "values": {"formation_energy_eV_per_atom": -0.118, "energy_above_hull_meV_per_atom": 15, "cohesive_energy_eV_per_atom": 4.8, "band_gap_eV": 0.0, "states_at_fermi_level_per_eV_per_atom": 0.58, "unenhanced_sommerfeld_coefficient_mJ_per_K2_per_mol_of_atoms": 1.37, "density_g_per_cm3": 16.85, "volume_Å3_per_atom": 17.44, "magnetic_order": "none", "formation_energy_with_spin_orbit_eV_per_atom": -0.144, "band_gap_with_spin_orbit_eV": 0.0, "states_at_fermi_level_with_spin_orbit_per_eV_per_atom": 0.58, "dimensions_of_bonding": 3, "is_polar": false, "nearest_neighbours_Å": {"Nb–Au": 2.86, "Ta–Au": 2.86}, "neighbours": {"Ta": "8 Au at 2.86 Å and 4 Nb at 2.92 Å [cuboctahedron]", "Nb": "8 Au (4 at 2.86 and 4 at 2.87 Å) and 4 Ta at 2.92 Å [cuboctahedron]", "Au1": "2 Nb at 2.86 Å, 2 Ta at 2.86 Å and 8 Au (4 at 2.92, 2 at 2.98 and 2 at 2.99 Å) [cuboctahedron]", "Au2": "2 Ta at 2.86 Å, 2 Nb at 2.87 Å and 8 Au (4 at 2.92 and 4 at 2.98 Å) [cuboctahedron]"}, "lowest_mixture_of_other_formulas": [{"formula": "NbAu2", "space_group": "P6/mmm", "share_of_atoms": 0.5, "formation_energy_eV_per_atom": -0.168, "structure_is_from": "the Materials Project"}, {"formula": "TaAu4", "space_group": "I4/mmm", "share_of_atoms": 0.333, "formation_energy_eV_per_atom": -0.062, "structure_is_from": "Alexandria"}, {"formula": "Ta3Au2", "space_group": "I4/mmm", "share_of_atoms": 0.167, "formation_energy_eV_per_atom": -0.172, "structure_is_by_analogy": true}], "energy_above_that_mixture_meV_per_atom": 15}, "structure": {"cell": {"a": 4.138, "b": 12.237, "c": 4.133}, "sites": [["Ta", "2a", 0, 0, 0], ["Nb", "2c", 0.5, 0, 0.5], ["Au", "4i", 0, 0.3381, 0], ["Au", "4j", 0, 0.1621, 0.5]], "relaxed_in": "r²SCAN", "before_relaxation": {"source": "a calculated one from the Alexandria database", "space_group": "Cmmm", "cell": {"a": 4.153, "b": 12.434, "c": 4.149}, "sites": [["Ta", "2a", 0, 0, 0], ["Nb", "2c", 0.5, 0, 0.5], ["Au", "4i", 0, 0.3387, 0], ["Au", "4j", 0, 0.1616, 0.5]]}}, "notes_on_the_results": {"notes": ["No lower state came from starting with parallel or opposed spins."]}, "run_times": {"relaxation_and_ground_state": ["The learned potential PET-MAD, first guess at the structure, which DFT may not use (6 atoms): 11 s on 4 vCPUs (Intel Xeon).", "Our DFT code, r²SCAN single point, 8 runs: from 11 s (6 atoms, 288 k-points, light settings) to 36 s (12 atoms, 144 k-points, spin-polarised, light settings) on 4 vCPUs (AMD EPYC), summing to 2.7 min.", "Our DFT code, r²SCAN single point, 2 runs (12 atoms, 144 k-points, spin-polarised, light settings): 10 to 11 s each on 16 vCPUs (AMD EPYC).", "Our DFT code, r²SCAN relaxation (6 atoms, 324 k-points, 5 steps): 15 s on 4 vCPUs (AMD EPYC).", "Our DFT code, r²SCAN single point with band energies (6 atoms, 400 k-points, bands at 318 k-points): 7 s on 16 vCPUs (AMD EPYC).", "Our DFT code, r²SCAN single point with density of states (6 atoms, 192 k-points, 1,536-point k-mesh for the density of states): 19 s on 4 vCPUs (AMD EPYC).", "Our DFT code, r²SCAN+SOC single point with density of states (6 atoms, 192 k-points, 1,536-point k-mesh for the density of states): 22 s on 16 vCPUs (AMD EPYC).", "Together these used 27 vCPU-minutes."]}}